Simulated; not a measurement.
{"formula": "K", "space_group": "Im-3m", "property": "the elastic constants, and the bulk, shear and Young's moduli", "method": {"name": "small strains, starting from the crystal as relaxed in r²SCAN+D3", "program": "our DFT code", "run_in": "r²SCAN+D3", "as_run": ["Our DFT code strained the relaxed crystal, in r²SCAN+D3."], "in_general": "The cell is strained slightly along each independent direction, its atoms are relaxed, and the elastic constants are read from the stresses, in the ground state's own method and magnetic order. The moduli are Hill's means for a dense polycrystal at 0 K. They say how a perfect crystal gives at first, and nothing of when it yields or breaks. Our DFT code, VASP or ABINIT gives the forces and stresses, and our own scripts fit the constants to them. Outside our DFT code they also relax the atoms, and they correct VASP's stress for its cutoff."}, "notes": ["Our DFT code strained the relaxed crystal, in r²SCAN+D3."], "caution": "Some of these results are doubtful; see the notes after them.", "values": {"bulk_modulus_in_GPa": 4, "shear_modulus_in_GPa": 1, "Young's_modulus_in_GPa": 4}, "structure": {"cell": {"a": 5.292}, "sites": [["K", "2a", 0, 0, 0]], "relaxed_in": "r²SCAN+D3", "starting_structure": "a measured one from the Crystallography Open Database"}, "notes_on_the_results": {"notes": ["Elastic constants in GPa (atoms relaxed under strains of about 2%): C₁₁ = 4.2, C₁₂ = 3.3, C₄₄ = 2.7.", "A polycrystal, by Hill's mean: bulk modulus 3.6 GPa, shear modulus 1.3 GPa, Young's modulus 3.6 GPa, Poisson's ratio 0.34. The crystal is so anisotropic that the mean is only a rough guide, since Reuss's and Voigt's bounds put the shear modulus between 0.9 and 1.8 GPa."]}, "run_times": {"this_calculation": ["Our DFT code, r²SCAN+D3 relaxation in a fixed cell for the elastic constants, 2 runs (1 atom, 18×18×18 k-mesh, 1 step): 6 s each on 16 vCPUs (AMD EPYC)."]}}